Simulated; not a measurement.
{"formula": "LiCa4B3N6", "space_group": "Im-3m", "property": "phonon spectrum", "method": {"name": "harmonic phonons by finite displacements in r²SCAN", "program": "The DFT code for the forces and phonopy 4.13 for the interpolation, with our own scripts for the force constants and sums", "known_error": "In our tests of r²SCAN on insulators without moments, the highest optical frequency at Γ, without any longitudinal shift, was typically 1.3% from the measured one (91 crystals) and the entropy at 298 K 1.2% (62), with nine in ten within about 6 and 4%, but one soft polar mode was 30% too low."}, "notes": ["The force constants are from frozen waves at 5 distinct wavevectors, on a superlattice that is at least 14 Å across.", "The LO–TO splitting is from Born charges and ε∞ found by perturbation theory with r²SCAN.", "The optical frequencies at Γ are without the shift of the longitudinal modes.", "The sums over the modes are given whether or not the crystal survives to each temperature, and leave out anharmonicity and thermal expansion.", "An instability between the calculated wavevectors could be missed, as could a weak one to a uniform strain.", "The Debye temperature is that of a Debye spectrum with the same mean frequency, and can lie far from the usual one, which rests on the sound waves.", "The dispersion's lines are in the reciprocal axes of the conventional cell, and run from Γ up to the wave that doubles the primitive cell. A point with * is interpolated, which is least sure for the lowest branches, and can make a real mode imaginary. At ζ = 0 the longitudinal modes have their shift for that direction.", "The remaining notes are on the crystal's structure and ground state.", "The gap in r²SCAN is typically 20 to 30% too narrow, by our tests."], "structure": {"cell": {"a": 7.085}, "sites": [["Li", "2a", 0, 0, 0], ["Ca", "8c", 0.25, 0.25, 0.25], ["B", "6b", 0, 0.5, 0.5], ["N", "12e", 0.312, 0, 0]], "relaxed_in": "r²SCAN", "starting_structure": "a measured one from the Crystallography Open Database"}, "values": {"has_imaginary_modes": false, "highest_frequency_cm-1": 1817, "optical_frequencies_at_gamma_cm-1": [141, 141, 145, 183, 183, 183, 211, 211, 211, 219, 219, 219, 244, 244, 244, 274, 274, 274, 281, 281, 281, 369, 369, 369, 381, 381, 381, 596, 596, 596, 609, 609, 609, 1081, 1081, 1096, 1762, 1762, 1762], "highest_longitudinal_frequency_at_gamma_cm-1": 1795, "frequencies_at_zone_boundary_cm-1": {"H": [83, 83, 83, 151, 151, 151, 220, 220, 220, 221, 221, 221, 226, 226, 226, 255, 255, 255, 299, 299, 299, 301, 301, 301, 301, 301, 312, 383, 383, 383, 596, 596, 596, 612, 612, 612, 1084, 1084, 1096, 1781, 1781, 1781], "N": [110, 111, 141, 142, 163, 167, 179, 190, 199, 214, 220, 220, 227, 234, 236, 239, 255, 259, 260, 261, 268, 293, 296, 297, 301, 344, 357, 385, 400, 450, 596, 600, 604, 610, 610, 611, 1085, 1087, 1087, 1754, 1771, 1803]}, "dispersion_cm-1": {"(ζ, 0, 0)": {"ζ = 0": [0, 0, 0, 141, 141, 145, 183, 183, 194, 211, 211, 211, 219, 219, 219, 244, 244, 274, 274, 274, 279, 281, 281, 338, 369, 369, 369, 381, 381, 456, 596, 596, 609, 609, 609, 609, 1081, 1081, 1097, 1762, 1762, 1795], "ζ = 1/2": [84, 84, 117, 148, 165, 165, 180, 185, 201, 201, 220, 232, 232, 235, 239, 239, 247, 260, 262, 262, 274, 285, 285, 332, 332, 337, 346, 388, 388, 437, 596, 596, 604, 610, 610, 610, 1082, 1087, 1092, 1771, 1771, 1789], "ζ = 1": [83, 83, 83, 151, 151, 151, 220, 220, 220, 221, 221, 221, 226, 226, 226, 255, 255, 255, 299, 299, 299, 301, 301, 301, 301, 301, 312, 383, 383, 383, 596, 596, 596, 612, 612, 612, 1084, 1084, 1096, 1781, 1781, 1781]}, "(ζ, ζ, 0)": {"ζ = 0": [0, 0, 0, 141, 141, 145, 183, 183, 194, 211, 211, 211, 219, 219, 219, 244, 244, 274, 274, 274, 279, 281, 281, 338, 369, 369, 369, 381, 381, 456, 596, 596, 609, 609, 609, 609, 1081, 1081, 1097, 1762, 1762, 1795], "ζ = 1/4*": [66, 79, 121, 134, 152, 155, 179, 182, 197, 207, 211, 219, 222, 229, 233, 242, 251, 267, 267, 269, 271, 283, 286, 325, 336, 359, 363, 386, 389, 451, 596, 597, 607, 609, 609, 610, 1082, 1083, 1093, 1759, 1767, 1799], "ζ = 1/2": [110, 111, 141, 142, 163, 167, 179, 190, 199, 214, 220, 220, 227, 234, 236, 239, 255, 259, 260, 261, 268, 293, 296, 297, 301, 344, 357, 385, 400, 450, 596, 600, 604, 610, 610, 611, 1085, 1087, 1087, 1754, 1771, 1803]}, "(ζ, ζ, ζ)": {"ζ = 0": [0, 0, 0, 141, 141, 145, 183, 183, 194, 211, 211, 211, 219, 219, 219, 244, 244, 274, 274, 274, 279, 281, 281, 338, 369, 369, 369, 381, 381, 456, 596, 596, 609, 609, 609, 609, 1081, 1081, 1097, 1762, 1762, 1795], "ζ = 1/2": [156, 156, 156, 160, 160, 160, 162, 162, 198, 198, 198, 210, 239, 239, 243, 243, 243, 261, 261, 261, 271, 271, 271, 325, 325, 325, 327, 425, 425, 425, 600, 600, 600, 611, 611, 611, 1086, 1086, 1086, 1753, 1753, 1817], "ζ = 1": [83, 83, 83, 151, 151, 151, 220, 220, 220, 221, 221, 221, 226, 226, 226, 255, 255, 255, 299, 299, 299, 301, 301, 301, 301, 301, 312, 383, 383, 383, 596, 596, 596, 612, 612, 612, 1084, 1084, 1096, 1781, 1781, 1781]}}, "density_of_states": {"bin_width_cm-1": 100, "percent_of_modes": [2, 17, 35, 13, 4, 5, 10, 0, 0, 0, 7, 0, 0, 0, 0, 0, 0, 6, 1]}, "mean_frequency_cm-1": 467, "mean_frequency_by_element_cm-1": {"Li": 347, "Ca": 199, "B": 781, "N": 508}, "debye_temperature_of_the_mean_frequency_K": 895, "widest_gap_cm-1": 656, "branch_groups": [{"branches": 27, "range_cm-1": [0, 369], "kinetic_energy_percent": {"Ca": 43, "N": 43}}, {"branches": 3, "range_cm-1": [381, 456], "kinetic_energy_percent": {"Li": 54, "N": 25, "Ca": 12}}, {"branches": 6, "range_cm-1": [596, 612], "kinetic_energy_percent": {"B": 69, "N": 30}}, {"branches": 3, "range_cm-1": [1081, 1097], "kinetic_energy_percent": {"N": 100}}, {"branches": 3, "range_cm-1": [1753, 1817], "kinetic_energy_percent": {"B": 71, "N": 29}}], "zero_point_energy_meV_per_atom": 86.8, "vibrational_free_energy_meV_per_atom": {"50 K": 87, "100 K": 86, "200 K": 78, "298 K": 63, "600 K": -17, "1000 K": -175}, "vibrational_entropy_J_per_K_mol_atoms": {"50 K": 0.6, "100 K": 3.7, "200 K": 11.4, "298 K": 17.9, "600 K": 31.9, "1000 K": 43.5}, "isochoric_heat_capacity_J_per_K_mol_atoms": {"50 K": 1.9, "100 K": 7.5, "200 K": 14.6, "298 K": 17.8, "600 K": 21.8, "1000 K": 23.5}, "isochoric_specific_heat_at_298_K_J_per_g_K": 0.88, "mean_on_site_force_constant_N_per_m": {"Li": 52, "Ca": 106, "B": 599, "N": 360}, "rms_displacement_along_one_axis_at_298_K_Å": {"Li": 0.118, "Ca": 0.085, "B": 0.081, "N": 0.093}, "rms_displacement_along_one_axis_at_0_K_Å": {"Li": 0.087, "Ca": 0.049, "B": 0.058, "N": 0.062}}, "ground_state": {"method": "r²SCAN", "program": "dft", "energy_above_hull_meV_per_atom": 0, "magnetic_order": "none"}, "notes_on_the_results": {"notes": ["The zone's boundary is listed only where a wave doubles the cell. The softest mode there has 63% of its kinetic energy on Ca and 37% on N."]}, "run_times": {"this_property": ["r²SCAN single point (14 atoms, 128 k-points): 10 s on 4 vCPUs (AMD EPYC).", "r²SCAN single point, 22 runs: from 8 s (14 atoms, 128 k-points) to 34 s (56 atoms, 32 k-points) on 16 vCPUs (AMD EPYC), summing to 5.8 min.", "r²SCAN DFPT permittivity and Born charges with their ground state (14 atoms, 4×4×4 k-mesh, further k-points of its own for the field's response): 17 s on 4 vCPUs (AMD EPYC).", "phonopy, phonon spectrum and thermal properties from given force constants (14 atoms): 3 s on 4 vCPUs (Intel Xeon).", "phonopy, phonon density of states from given force constants (14 atoms): 2 s on 4 vCPUs (Intel Xeon).", "phonopy, phonon dispersion from given force constants (14 atoms): 2 s on 4 vCPUs (Intel Xeon).", "Together these used 95 vCPU-minutes."]}}